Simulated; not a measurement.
{"formula": "YF3", "space_group": "Pnma", "property": "point defect", "of": {"defect": "Y vacancy"}, "method": {"name": "r²SCAN supercell at one k-point, searched from several starting structures in PBEsol, corrected for its size, and set against HSE06's band edges", "program": "VASP 6.6.1, with our DFT code for the band edges and the permittivity, and pydefect 0.10.1 for the correction", "known_error": "This sort of defect wasn't checked systematically, but donors' levels deeper than 0.1 eV were 0.4 eV from measured ones on average, and anion vacancies' 0.6 eV; formation energies were 0.5 eV off for Schottky and Frenkel pairs, nearly all in halides, and a like calculation of neutral oxygen vacancies was 0.8 eV off."}, "notes": ["Charges from +3 to −3 were calculated, in a supercell of 96 atoms whose images lie 10.3 Å apart. There, at one mean-value k-point, away from Γ, VASP relaxed 67 defect structures with PBEsol, and then, with r²SCAN, the best at each charge that the defect held. A relaxation stops, often at its first step in the second functional, once it is predicted to gain under 4 meV more in the first or 8 meV in the second, and that gain is counted. One that runs out of steps may have up to 50 meV left. The size correction (after Kumagai and Oba) uses a static permittivity of 9.2 to 14.1 by axis.", "Each charge's spin was chosen at a k-point that splits degenerate levels, and in PBEsol unless another came close there, so a higher one may be the true one. Only the nearest neighbours are listed, so longer bonds may be left out.", "The remaining notes are on the crystal's structure and ground state.", "The gap of a halide in r²SCAN is typically 25 to 35% too narrow, by our tests."], "caution": "Some of these results are doubtful; see the notes after them.", "values": {"stable_charges": null, "transition_levels": null, "formation_energy_with_fermi_level_at_valence_band_top_eV": null, "formation_energy_with_fermi_level_in_mid_gap_eV": null}, "structure": {"cell": {"a": 6.378, "b": 6.862, "c": 4.375}, "sites": [["Y", "4c", 0.1311, 0.25, 0.0621], ["F", "4c", 0.4775, 0.25, 0.912], ["F", "8d", 0.1653, 0.5632, 0.8798]], "relaxed_in": "r²SCAN", "starting_structure": "a measured one from the Crystallography Open Database"}, "ground_state": {"method": "r²SCAN", "program": "our DFT code", "energy_above_hull_meV_per_atom": 0, "magnetic_order": "none"}, "notes_on_the_results": {"notes": ["The band edges are HSE06's, by our DFT code, 10.3 eV apart. Aligned by the mean electrostatic potential, HSE06's valence-band top lies 1.10 eV below r²SCAN's, and its conduction-band bottom 0.48 eV above r²SCAN's, whose gap is 8.68 eV with the supercell's settings. Unless it is said below, a deep level stays put while those edges move, so its depth changes by that edge's shift.", "The defect's levels aren't settled, since at a charge of −1 a run didn't finish or didn't settle.", "The study goes on without counting those runs of the defect, so none of the numbers below is settled. As the Fermi level rises through the gap, the defect's charge goes from +1 to −2, then −3. (+1/−2) isn't settled: at a charge of 0, a further hole may well be held like the one before it, but this method can't show by how much. The charge of +1 may not be stable at all, since the state at a charge of 0 may lie lower. (−2/−3) lies 3.49 eV above the valence-band top and 6.76 eV below the conduction-band bottom: its hole traps itself on a single F (one with 2 Y neighbours). That comes from the closed shell's own orbital, counted from the band edge, which avoids the self-interaction that spreads such a carrier. This level moves with that edge, so HSE06's shift is no part of its depth.", "At a charge of −3, its 9 nearest F (at first 2.29 to 2.50 Å away) move about 0.2 Å outwards. At a charge of +1, with four unpaired electrons and 69% of the atoms' spin on five F, one F atom nearby moves 1.0 Å towards the site, and then has 2 F at 1.95 Å. At a charge of −2 the defect has the trapped hole. 82% of its orbital is on one F, with 12% on another F nearby. The first F's 2 bonds to Y, of 2.15 to 2.18 Å, lengthen by between 0.33 and 0.56 Å. The angle between those two bonds closes from 121° to 101°.", "Formation energy, not settled: −2.56 eV with the Fermi level in mid-gap (5.30 eV at the valence-band top and −17.95 eV at the conduction-band bottom), under the conditions of growth that favour the defect most, with a chemical potential, counted from the element at 0 K, of −14.67 eV for Y, in equilibrium with F₂ gas at 1000 K and 1 bar. Under the conditions that favour it least, it costs 14.67 eV more. Where the energy is below zero, the defect would form until it had moved the Fermi level.", "At a charge of −2 the defect can capture an electron from the conduction-band bottom, which frees 6.76 eV. Its luminescence isn't settled, since its levels aren't, so these numbers are only for information. The atoms then move, by 3.9 amu^½ Å in mass-weighted distance, and give 2.57 eV to phonons, so the emission peaks at 4.19 eV. Of that relaxation, 0.54 eV is the correction for the cell's size, mostly for the ions' polarisation beyond it. The motion and its forces are only those within the cell. By the forces that set off that motion, the phonons' mean energy is 40 meV, and so the Huang–Rhys factor is 64. That makes the band 0.75 eV wide at half its height in the cold, and 0.94 eV at 300 K. The two states' parabolas cross 1.7 eV up, which is the classical barrier to capture without light. Any error in HSE06's gap passes into these energies.", "At a charge of +1 and −1 at least one starting structure didn't settle, or rearranged the whole cell, and is left out. At a charge of −1 or above, the vacancy's holes can bond the anions around it in many ways. So further starting structures brought those anions together, or moved one towards the empty site. The most promising new structures, if any, were also relaxed in r²SCAN, and count where it finds them clearly lower. A still lower one isn't ruled out.", "These further numbers aren't settled. States at a charge of +2 and 0 aren't counted, since this method can't put a further, loosely held hole on the same footing as the trapped first one. If they are counted, then by r²SCAN's own states, at +3, +2, +1, 0, −1, −2 and −3, without the trapped one, (+2/+1) lies 0.96 eV above the valence-band top, (+1/0) lies 1.20 eV above the valence-band top and (0/−1) lies 1.61 eV above the valence-band top."]}, "run_times": {"this_property": ["Our DFT code, r²SCAN single point (16 atoms, 48 k-points): 14 s on 4 vCPUs (Intel Xeon).", "Our DFT code, HSE06 single point with band energies (16 atoms, 45 k-points, bands at 8 k-points): 62 s on 16 vCPUs (AMD EPYC).", "Our DFT code, r²SCAN single point with band energies (16 atoms, 108 k-points, bands at 4 k-points): 7 s on 4 vCPUs (AMD EPYC).", "Our DFT code, r²SCAN DFPT Γ-point phonons, permittivity and Born charges with their ground state (16 atoms, 48 k-points, further k-points of its own for the field's response): 24 s on 16 vCPUs (AMD EPYC).", "pydefect, finite-size charge corrections, 75 runs: 2 to 4 s each on 4 vCPUs, summing to 2.9 min.", "Its runs, timed or not, include those on the perfect crystal, and any on an element, but not those behind its hull of competing phases."]}}